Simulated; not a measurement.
{"formula": "CeO", "space_group": "Fm-3m", "property": "orbital make-up of the electronic states", "method": {"name": "r²SCAN+U (U = 1 eV on Ce), with Löwdin's projections of the states", "program": "dft", "known_error": "We haven't tested it with a U on an f shell, and without a U another choice of orbitals often changes a share by 10 to 60% of itself, and typically moves a centre by 0.1 eV, or by 0.3 for an early metal's d and 0.7 for a metal's p."}, "notes": ["The DFT code projects the states on free atoms' orbitals, made orthogonal by Löwdin's method, and our own script averages over energy, so counts and shares are approximate.", "A shell's centre is the mean energy of the middle 80% of its filled states, over all its element's atoms, and its marks are the means around their 10% and 90% points. Its count includes its share of the bonds, so a formally empty shell has one too.", "What a shell has below the lowest energy that is counted, as in the 2s bands of N, O and F, is left out, so its count can be short.", "Energies are from the Fermi level, and states are counted down to −12 eV. A shell may have gaps between its marks, so its centre is a mean and needn't be a level. Weight in a distant band can pull a mark far out, and the centre too.", "The U lowers the filled states of the shell that it acts on and raises the empty ones, so these figures depend on its size.", "Densities of states are of both spins, and are converged to about 5%, except beside narrow peaks and in dips. Those at the Fermi level are averaged over about 0.1 eV, so beside a steep edge they take in its tail.", "The rest of the states lies in shells that aren't named, such as most elements' outer s, or in no orbital, as between the atoms. Most metals' empty p shells aren't projected on, so their neighbours' counts and shares take in part of that weight.", "The d shell of Ce is wide enough to take in part of the neighbours' states, so its weight in the filled states and at the Fermi level can be too high.", "These states are calculated without spin–orbit coupling, which would split Ce 4f.", "The remaining notes are on the crystal's structure and ground state.", "r²SCAN+U can choose the wrong magnetic order, or give one to a crystal that really has none."], "caution": "The crystal's structure or ground state is in some doubt; see the notes after the results.", "values": {"filled_shells": {"Ce 5d": {"electrons_per_atom": 1.7, "centre_eV": -3.48, "lower_mark_eV": -6.4, "upper_mark_eV": -0.3}, "Ce 4f": {"electrons_per_atom": 1.2, "centre_eV": -1.14, "lower_mark_eV": -3.5, "upper_mark_eV": -0.4}, "O 2p": {"electrons_per_atom": 4.7, "centre_eV": -5.69, "lower_mark_eV": -6.5, "upper_mark_eV": -4.9}}, "states_at_the_fermi_level_per_eV_per_atom": 0.47, "mean_states_per_eV_per_atom_in_ranges_from_the_fermi_level": {"−1.5 to 0 eV": 0.56, "−0.3 to 0 eV": 0.43, "0 to 0.3 eV": 0.56, "0 to 1.5 eV": 1.87}, "shares_at_the_fermi_level_percent": {"Ce 5d": 58, "Ce 4f": 35, "O 2p": 4, "the rest": 2}, "states_at_the_fermi_level_per_eV_per_atom_of_its_element": {"Ce 5d": 0.55, "Ce 4f": 0.33, "O 2p": 0.039}}, "structure": {"cell": {"a": 5.064}, "sites": [["Ce", "4a", 0, 0, 0], ["O", "4b", 0.5, 0.5, 0.5]], "relaxed_in": "r²SCAN+U (U = 1 eV on Ce)", "starting_structure": "a calculated one from the Materials Project"}, "ground_state": {"method": "r²SCAN+U", "program": "dft", "energy_above_hull_meV_per_atom": 0, "magnetic_order": "antiferromagnetic"}, "notes_on_the_results": {"notes": ["Within 1.5 eV of the Fermi level the density of states, per eV and atom and averaged over about 0.1 eV, is highest (5.10) at the upper end of that range. Within 1.5 eV of the Fermi level it is lowest (0.36) at −0.75 eV.", "The remaining notes are on the crystal's structure and ground state.", "The lowest calculated mixture of competing phases rests on the fitted energy of Ce, with which that metal's compounds are usually off by 0.1 eV for each of its atoms, and seldom by over 0.3. Alloys and other metal-rich compounds of Ce are left out in r²SCAN+U, and one of them might lower the mixture.", "The electrons with a U may settle in several states, and this is the lowest that a search found in this cell.", "The crystal comes out as a metal with its U, which suits insulators: a U favours moments, and an order of charges or orbitals that would open a gap can be missed."]}, "run_times": {"this_property": ["r²SCAN+U single point with density of states (8 atoms, 8×8×8 k-mesh, 15×15×15 k-mesh for the density of states, spin-polarised): 21 s on 16 vCPUs (AMD EPYC)."]}}